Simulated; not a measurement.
{"formula": "Na2CeSnBr8", "space_group": "P2/m", "property": "Mössbauer parameters", "of": {"nucleus": "119Sn"}, "method": {"name": "r²SCAN+rVV10", "program": "dft", "known_error": "In our tests its isomer shifts missed 27 measured ones by 0.12 mm/s on average, and its splittings were typically a quarter off, and too large for tin(II)."}, "notes": ["The parameters are for atoms at rest. Velocities are for the γ ray of 23.87 keV. The splitting has the sign of eQVzz, for the excited level's tabulated quadrupole moment Q of −132 mb (Stone, IAEA, INDC(NDS)-0833, 2021).", "The hyperfine field rests on the calculated magnetic order, leaves out its orbital and dipolar parts, and isn't given as a value. At Sb in Pd₂MnSb it was 15% too large (Phys. Rev. C 13, OSTI 7362589).", "The isomer shift is against CaSnO₃ or SnO₂, from the density at the nucleus by a straight line that is fitted to the measured shifts of 27 sites. How well it ranks similar crystals hasn't been tested.", "Spin–orbit coupling is left out, which can move the gradients at and beside Ce and Sn. In our tests it moved some heavy elements' by next to nothing, and Bi's in Bi₂Se₃ by over half.", "The gradients are those of the magnetic state, whose order, uneven filling of the orbitals or slight distortion can give a site a gradient or an asymmetry that the structure's symmetry forbids.", "The remaining notes are on the crystal's structure and ground state.", "r²SCAN leaves the 4f electron of trivalent Ce at the Fermi level, which can make an insulator a metal. A partly filled 4f shell has several states in r²SCAN, and a calculation can end in one that is up to 0.1 eV per atom above the lowest.", "Without a U, r²SCAN+rVV10 can turn an insulating oxide or halide with moments into a metal.", "r²SCAN+rVV10 can give a metal moments that are too large, or that the real one lacks, and can choose the wrong order."], "caution": "The crystal's structure or ground state is in some doubt; see the notes after the results.", "values": {"sites": {"Sn": {"isomer_shift_mm_per_s": 3.27, "quadrupole_splitting_mm_per_s": 0.75, "Vzz_1e21_V_per_m2": -8.99, "asymmetry": 0.19, "Vzz_axis": "towards a neighbouring Br", "contact_hyperfine_field_T": null}}}, "structure": {"cell": {"a": 6.502, "b": 8.694, "c": 6.857, "beta": 92.78}, "sites": [["Na", "2i", 0, 0.2515, 0], ["Ce", "1g", 0.5, 0, 0.5], ["Sn", "1h", 0.5, 0.5, 0.5], ["Br", "2m", 0.245, 0, 0.1566], ["Br", "2n", 0.2386, 0.5, 0.1702], ["Br", "4o", 0.2635, 0.2516, 0.6537]], "relaxed_in": "r²SCAN+rVV10", "starting_structure": "a calculated one from the Alexandria database"}, "ground_state": {"method": "r²SCAN+rVV10", "program": "dft", "energy_above_hull_meV_per_atom": 82, "magnetic_order": "ferromagnetic", "kind_of_order_is_decided_in_this_method": false}, "notes_on_the_results": {"notes": ["At Sn the calculation gives a contact hyperfine field of +39.0 T, counted as positive along the crystal's net spin moment.", "By Löwdin's projections, Sn's valence shell holds 1.71 s and 1.58 p electrons, of which the p orbital along the axis of Vzz holds 0.56 electrons, and the two across it 0.51 each on average. These counts move charge from anions to cations, so they compare only between sites with like neighbours, and to about 0.03 electron. In our tests an imbalance of under 0.2 electron followed the gradient poorly. In a few test crystals an s electron was worth about +3.6 mm/s of shift, and a p electron −0.4.", "The remaining notes are on the crystal's structure and ground state.", "The magnetic order is undecided, since the lowest states are too close to rank with confidence.", "The ground state's Fermi level lies about 0.3 eV below a gap of about 0.6 eV, with 1 hole between them for every 12 atoms.", "Spin–orbit coupling takes the ground state's density of states at the Fermi level from 0.71 to 0.31 per eV per atom. So large a change may come from a sharp peak, and is then unreliable."]}, "run_times": {"this_property": ["r²SCAN+rVV10 single point with electric field gradients, 2 runs (12 atoms, spin-polarised): 15 min (490 k-points) and 19 min (240 k-points) on 16 vCPUs (Intel Xeon).", "r²SCAN+rVV10 single point (12 atoms, 240 k-points, spin-polarised): 17 min on 16 vCPUs (Intel Xeon).", "Together these used 14 vCPU-hours."]}}